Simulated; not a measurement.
{"property": "binding of a point defect to a dislocation", "host": "AlAs", "host_structure": "zinc-blende", "dislocation": "90° Shockley partial", "burgers_vector": "1/6⟨112⟩, 2.32 Å long", "line": "⟨110⟩", "glide_plane": "{111}", "core": "Al core", "form": "glide set, with the double-period reconstruction", "defect": "interstitial Be", "series": ["Interstitials at the 90° Shockley partial (Al core; double period) in AlAs, by defect", "Interstitial Be at the dislocations of AlAs, by dislocation"], "definition": "The defect's energy in the perfect crystal less that at its best place found at the core, each over the same cell without it, so that a positive value means attraction. The defect is defined by the atoms added and removed, and may take any shape. The main value has the Fermi level at the middle of each method's own gap, and on each side the charge that HSE06 makes stable there, among those found. The cores' own bands keep their filling.", "cell": "A periodic cell of 576 atoms, 16.1 Å long along the line, has two straight dislocations of opposite sign, joined by a ribbon of intrinsic stacking fault. Each lies 20 Å from the nearest other, and the cell was strained to cancel its mean stress, except along the line. The two cores are chemically unlike, and can carry opposite charges, which shifts each one's electrostatic potential. One dislocation takes the defect.", "method": "Plane-wave PAW DFT in our DFT code, at 0 K, with no vibrations or spin–orbit coupling. Every run has a cutoff of 330 eV (the middle of its fade, and below the program's default for many elements), with our DFT code's larger frozen core for As, and Gaussian smearing of 0.01 eV. r²SCAN relaxed the structures, at its own lattice. The values in HSE06 and a dielectric-dependent r²SCAN hybrid (12.1% exact exchange, which is 1/ε∞ in r²SCAN) are single points on those. Each supercell's energy follows our DFT code's search for lower electronic states, magnetic ones included. The reference is a perfect supercell of 576 atoms with the same length along the line. Forces are under 0.02 eV/Å, at the k-point (¼, ¼, ¼). Charged cells have Kumagai and Oba's correction, with r²SCAN's static permittivity (a mean of 10.3), and the two cells are aligned by the potential at the atoms farthest from the cores. A charge counts only where our own test finds its carriers bound to the defect, and not spread through the cell or along a core. A carrier that only a hybrid's own relaxation would trap is missed.", "search": "At the core the learned potential PET-MAD made 96 relaxations, from unlike hollows and other places and from random leaps. At each charge of the main search another learned potential relaxed 76 starts. In 96 more in all, the interstitial had changed places with a near atom. DFT relaxed 15 structures: the lowest of those, and at other charges its own lowest and some with a bond opened. The perfect crystal was searched likewise, with 18 in DFT.", "known_errors": "This kind of calculation missed its small check against measurements. In Si, r²SCAN binds neutral O 44% and neutral B 90% more strongly than measured, and neutral Au 53% more weakly, though measurements average over sites. A weaker check of sites, mostly against images of nitride alloys, passed with 9 of 10: in eight cases in GaN, AlN and diamond (four from one experiment) r²SCAN puts the solute on the observed side of the core, as its size alone would, and in GaN it picks the dislocation that gathers more Al, but not the one that gathers more Mg. Binding energies in other hosts, and the charge levels, are unchecked. In 15 repeats, a cell with 1.8 times the atoms changed r²SCAN's binding by 0.025 eV (3%) on average, and by up to 0.08 eV (20%) for a charged dopant in GaAs. In 5, a longer line changed it by 0.016 eV (1%) on average. In 29 random cases, two searches from different seeds, one twice as wide and neither with exchanges of atoms, gave main values within 0.05 eV in 25. For a vacancy and an interstitial in SiC they differed by 0.6 and 0.7 eV (19 and 66%). In 6 cases the energy at some charge differed by over 0.1 eV, so the other charges and the levels are less sure. On 67 bindings in 14 semiconductors, r²SCAN in VASP differed by 0.024 eV (2%) on average, and at most by 0.18 eV (43%), for Cu in InP. That leaves out five in which VASP ended in another spin state, and those in which it gave no value. In 58 tests of r²SCAN, PBEsol and RPBE on small cells, these settings gave forces within 0.5% of those at 600 eV with the default cores.", "doubts": ["A charged defect's binding here includes the electrostatic potential of a charged line, which depends on the distance to the other core, and in a real crystal on its screening."], "charge": {"at_the_core": 2, "in_the_perfect_crystal": 2}, "binding_energy_eV": {"r²SCAN": 1.47, "HSE06": 1.48, "dielectric-dependent r²SCAN hybrid": 1.51}, "agreement": "All find attraction. They span 0.04 eV, or 3% of their mean size.", "by_charge": {"+3": {"r²SCAN at the core": "2 As + 3 Al at 2.20–2.58 Å, 1.0 μB, but not stable while the clean core is neutral, so the core itself may hold these carriers", "r²SCAN in the perfect crystal": "not calculated"}, "+2": {"r²SCAN at the core": "2 As + 3 Al at 2.20–2.60 Å, 0.0 μB", "r²SCAN in the perfect crystal": "4 As + 6 Al at 2.39–2.94 Å, 0.0 μB", "binding_eV": {"r²SCAN": 1.47, "HSE06": 1.48}}, "+1": {"r²SCAN at the core": "changes the other dislocation's bonds, probably by passing carriers to it", "r²SCAN in the perfect crystal": "3 As + 3 Al at 2.31–2.48 Å, 1.0 μB"}, "0": {"r²SCAN at the core": "changes the other dislocation's bonds, probably by passing carriers to it", "r²SCAN in the perfect crystal": "4 As + 1 Al at 2.17–2.49 Å, 0.0 μB"}, "−1": {"r²SCAN at the core": "not calculated", "r²SCAN in the perfect crystal": "3 As + 1 Al at 2.19–2.47 Å, 1.0 μB, and metastable, as freeing carriers to a band gains 0.28 eV"}, "−2": {"r²SCAN at the core": "not calculated", "r²SCAN in the perfect crystal": "3 As + 3 Al at 2.25–2.61 Å, 0.0 μB, and metastable, as freeing carriers to a band gains 0.64 eV"}}, "charge_levels": {"about": "Transitions between the charges that count, in eV above the perfect crystal's valence edge, so with no shallow, hydrogen-like ones. HSE06 has only the charges that r²SCAN makes stable, or nearly so, in or near its gap, at the core or in the crystal. The core's are given only within the window in which the clean core stays neutral, as judged by the clean array's bands and by opening a bond to trap two carriers. Here it's narrowed by a deeper trap, which separate runs found by relaxing a guest's charged form without the guest.", "r²SCAN": {"crystal's_gap": 1.81, "in_the_perfect_crystal": {"+2/0": 1.27}, "window": [0.81, 1.29], "at_the_core": "none found", "binding_eV_with_the_Fermi_level_at_the_window's_ends": [1.47, 1.43]}, "HSE06": {"crystal's_gap": 2.09, "in_the_perfect_crystal": {"+2/0": 1.46}, "window": [0.97, 1.68], "at_the_core": "none found", "binding_eV_with_the_Fermi_level_at_the_window's_ends": [1.48, 1.04]}}, "by_place": {"about": "r²SCAN's binding at each unlike place that it relaxed, with the charge +2 there and in the perfect crystal.", "columns": ["x from the core's middle (Å)", "y", "the clean site's volume (% over the crystal's)", "nearest atoms", "binding (eV)"], "rows": [[-0.9, 1.1, 0.8, "2 As + 3 Al at 2.20–2.60 Å", 1.47], [0.6, 1.1, 1.3, "2 As + 3 Al at 2.20–2.59 Å", 1.46], [-0.1, 0.6, 1.8, "3 As at 2.20–2.22 Å", 1.25], [-0.2, 0.6, 2.2, "3 As + 1 Al at 2.18–2.49 Å", 1.15], [5.0, -1.1, 1.1, "4 As + 1 Al at 2.27–2.82 Å", 0.66], [-0.1, -7.6, 3.4, "4 As + 2 Al at 2.37–2.95 Å", 0.06]]}, "structures_in_r²SCAN": {"about": "Of the main states. Atoms are given in Å from the guest, with z along the line, and at the core y normal to {111}. The crystal's nearest neighbours are 2.46 Å apart. An interstitial's clean site is the six nearest atoms of the clean cell. A Löwdin charge depends on its basis, and suits only a comparison of the two places.", "clean_core": {"period_ang": 8.03, "in_8.03_ang_of_line": {"rings_of_3_4_5_or_7_atoms": {"5": 4, "7": 8}, "atoms_without_their_four_usual_neighbours": {"Al bonded to 1 Al and 3 As": 4}}, "shortest_and_longest_bonds_ang": {"Al–As": [2.4, 2.6], "Al–Al": [2.57, 2.58]}, "least_and_greatest_bond_angle_deg": [92, 136]}, "at_the_core": {"ang_from_the_core's_middle": 1.4, "side": "the extra half-plane's (compressed)", "clean_site's_Voronoi_volume_percent_over_the_crystal's": 0.8, "electron's_potential_energy_at_the_clean_site_over_the_far_atoms'_eV": 0.76, "nearest_atoms": "2 As + 3 Al at 2.20–2.60 Å", "host_atoms_that_moved_over_0.3_bonds": 0, "Lowdin_charge_e": 1.4, "moment_added_to_the_cell_muB": 0.0, "charge_correction_eV": 0.29, "atoms": ["Be 0.00 0.00 0.00", "As 1.58 -1.46 0.45", "As 0.64 1.81 -1.25", "Al 0.24 -0.42 2.34", "Al -2.27 -0.32 0.88", "Al 1.49 -0.50 -2.07", "Al -0.47 2.83 0.80", "As 0.70 1.94 2.74", "As -2.76 2.06 0.78", "As -3.28 -1.39 -1.12", "As -0.09 -1.47 -3.63", "Al 0.88 -3.88 0.70", "Al 3.91 -0.60 0.79", "Al -2.38 -0.64 -3.25", "Al 2.97 2.71 -1.21", "Al -0.46 2.69 -3.32"]}, "in_the_perfect_crystal": {"nearest_atoms": "4 As + 6 Al at 2.39–2.94 Å", "host_atoms_that_moved_over_0.3_bonds": 0, "Lowdin_charge_e": 1.48, "moment_added_to_the_cell_muB": 0.0, "charge_correction_eV": 0.29, "atoms": ["Be 0.00 0.00 0.00", "As 2.25 0.80 0.00", "As 0.00 -2.39 0.00", "As -1.13 0.80 -1.95", "As -1.13 0.80 1.96", "Al 2.40 -1.70 0.00", "Al 1.20 1.70 -2.07", "Al -1.20 -1.70 -2.07", "Al 1.20 1.70 2.08", "Al -1.20 -1.69 2.08", "Al -2.40 1.70 0.00"]}}, "run_times": ["r²SCAN relaxation of the host alone in the dipole's cell, with a search for lower electronic states, in our DFT code (576 atoms): 30 s on one H100.", "a search of a defect's sites and shapes, with the learned potential PET-MAD, 2 runs (576 atoms): 265 to 532 s each on 16 vCPUs (AMD EPYC).", "r²SCAN relaxation of the defect in the dipole's cell, with a search for lower electronic states, in our DFT code, 15 runs (577 atoms): 30 to 73 s each on one H100.", "relaxations with a learned potential, and not DFT, 13 runs (577 atoms): 4 to 17 s each on one shared H100.", "HSE06 single point of the defect in the dipole's cell, with a search for lower electronic states, in our DFT code, 2 runs (577 atoms): 51 s each on one H100.", "HSE06 single point of the host alone in the dipole's cell, with a search for lower electronic states, in our DFT code (576 atoms): 49 s on one H100.", "r²SCAN relaxation of carriers that the clean core traps, in the dipole's cell, with a search for lower electronic states, in our DFT code, 2 runs (576 atoms): 29 to 52 s each on one H100.", "HSE06 single point of carriers that the clean core traps, in the dipole's cell, with a search for lower electronic states, in our DFT code (576 atoms): 49 s on one H100.", "dielectric-dependent r²SCAN hybrid single point of the defect in the dipole's cell, with a search for lower electronic states, in our DFT code (577 atoms): 75 s on one H100.", "dielectric-dependent r²SCAN hybrid single point of the host alone in the dipole's cell, with a search for lower electronic states, in our DFT code (576 atoms): 77 s on one H100.", "r²SCAN relaxation of the host alone in the perfect supercell, with a search for lower electronic states, in our DFT code (576 atoms): 24 s on one H100.", "r²SCAN relaxation of the defect in the perfect supercell, with a search for lower electronic states, in our DFT code, 18 runs (577 atoms): 28 to 121 s each on one H100.", "HSE06 single point of the defect in the perfect supercell, with a search for lower electronic states, in our DFT code, 4 runs (577 atoms): 50 to 57 s each on one H100.", "HSE06 single point of the host alone in the perfect supercell, with a search for lower electronic states, in our DFT code (576 atoms): 50 s on one H100.", "dielectric-dependent r²SCAN hybrid single point of the defect in the perfect supercell, with a search for lower electronic states, in our DFT code (577 atoms): 69 s on one H100.", "dielectric-dependent r²SCAN hybrid single point of the host alone in the perfect supercell, with a search for lower electronic states, in our DFT code (576 atoms): 72 s on one H100."]}